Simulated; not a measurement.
{"formula": "La2O3", "space_group": "Ia-3", "property": "relaxed structure and ground state", "method": {"name": "r²SCAN+D3", "program": "dft", "in_general": "The crystal is relaxed with density functional theory in a plane-wave PAW code, using r²SCAN+D3, with spin. That is r²SCAN, a meta-GGA functional, with the D3(BJ) correction for dispersion forces. DFT starts from a learned potential's guess (PET-MAD or PET-OMat) where that lies near the starting structure, and from the starting structure too where the guess goes far. A few collinear magnetic orders are tried wherever a moment survives, and the relaxation keeps the starting symmetry unless such an order lowers it. All this is at 0 K, for perfectly ordered crystals, without zero-point energy, spin–orbit coupling or a Hubbard U. D3 adds an attraction between pairs of atoms, whose strength goes by their elements and their numbers of neighbours. It is used with Becke–Johnson damping and without its three-body term. D4 has one, but its pair terms differ too, since they depend on charges and have other fitted numbers. In the binding between layers, chains or molecules, that difference outweighed the triples in about half of 38 crystals that we compared. For some elements the pairs' strength can change abruptly with the number of neighbours, which put steps of up to 75 meV per atom in the energies of their measured crystals as we scaled the cells. Such steps turned up with Cr, Mn, Fe, Co, Ni, Ge, Mo, Tc, Ru, Pd, In, Sn, W, Re, Tl and Pb, though seldom with some of them."}, "values": {"volume_Å3_per_atom": 18.26, "density_g_per_cm3": 5.92, "formation_energy_eV_per_atom": -3.71, "band_gap_eV": 3.88, "least_direct_gap_eV": 4.06, "magnetic_order": "none"}, "structure": {"cell": {"a": 11.347}, "sites": [["La", "8a", 0, 0, 0], ["La", "24d", 0.2786, 0, 0.25], ["O", "48e", 0.1019, 0.1396, 0.6284]], "relaxed_in": "r²SCAN+D3", "starting_structure": "a calculated one from the Materials Project", "before_relaxation": {"space_group": "Ia-3", "cell": {"a": 11.36}, "sites": [["La", "8a", 0, 0, 0], ["La", "24d", 0.2785, 0, 0.25], ["O", "48e", 0.1021, 0.1395, 0.6283]]}}, "measured": ["Measured at an unlisted temperature: a = 11.420 Å (Bommer, Zeitschrift für anorganische und allgemeine Chemie 241, 273, 1939; COD 1537842). Cells that old were often given in kX units, and so may be 0.2% too short. The relaxed volume is 1.9% smaller. Only the cell is compared, since that entry's coordinates are uncertain."], "notes_on_the_results": {"notes": ["Relaxed La₂O₃: space group Ia-3, 40 atoms in the primitive cell, 18.26 Å³ per atom, 5.92 g/cm³", "Neighbours: La1 has 6 O at 2.44 Å [LaO₆ octahedron, angles 78 to 102°]. La2 has 6 O (4 at 2.41 and 2 at 2.50 Å). O has 4 La (2 at 2.41, 1 at 2.44 and 1 at 2.50 Å). The shortest La–La distance is 3.79 Å.", "Formation energy: −3.710 eV per atom, from double hcp La (space group P6_3/mmc) and O₂ molecules.", "Magnetism: no moments survive from a start with parallel spins.", "Band gap (r²SCAN+D3): 3.88 eV, indirect, from H to Γ. The least direct gap is 4.06 eV, at Γ."]}, "run_times": {"this_calculation": ["The learned potential PET-MAD, first guess at the structure, which DFT may not use (40 atoms): 15 s on 4 vCPUs (AMD EPYC).", "r²SCAN+D3 single point, 2 runs (40 atoms): 13 s (4×4×4 k-mesh) and 14 s (3×3×3 k-mesh, spin-polarised) on 16 vCPUs (AMD EPYC).", "r²SCAN+D3 relaxation (40 atoms, 3×3×3 k-mesh, 4 steps): 9 s on 16 vCPUs (AMD EPYC).", "r²SCAN+D3 single point with band energies, 3 runs (40 atoms, 3×3×3 k-mesh): from 18 s (bands at 14 k-points) to 39 s (bands at 19 k-points) on 16 vCPUs, summing to 86 s.", "s-dftd3, D3 dispersion energies at several volumes (40 atoms): 2 s on 4 vCPUs (AMD EPYC).", "Together these used 34 vCPU-minutes."]}}